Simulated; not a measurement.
{"fragment": "C", "formula": "C", "covered_by": "CO*, 12 in the cell, or 9.7 a nm²", "face": "tetragonal MoSi₂(112)", "about": "Part of a network of reactions for the thermal atomic layer deposition of MoSi2 on itself. The slab was cut from the crystal at rev-vdW-DF2's lattice (a = 3.215, c = 7.867 Å), and is 8.3 Å thick, with its lowest 57% of atoms held and Si outermost. In rev-vdW-DF2 it had the lowest surface energy of 19 endings of 9 low-index faces that aren't polar, each in its smallest cell, at chemical potentials midway between those of the film's equilibria with its two neighbouring solids. In rev-vdW-DF2's tests of this slab with Cl, CO and an adatom, a finer k-mesh than the energies' moved an energy of adsorption by up to 0.02 eV (1.8%), a wider cell (where the site was the same) by 0.03 eV (2.3%), and more held layers by 0.09 eV (7.4%), where the percentages are of those energies' mean size. Its outer atoms shift off their symmetric places, in patterns that lie within 0.02 eV a cell of one another. The film is taken to be this form of the crystal, though it may grow in another, or be amorphous.", "method": "Plane-wave PAW DFT in our DFT code. rev-vdW-DF2 made the structures and vibrations, from starts that learned potentials proposed, and r²SCAN+rVV10, optB88-vdW and RPBE are single points on those structures. optB88-vdW is close kin to rev-vdW-DF2, so their agreement shows little. RPBE has no dispersion, so it binds large fragments too weakly, to the slab and to each other. A star marks what is adsorbed. Energies are electronic, with no zero-point energy unless they say so. PET-MAD ran with D3 dispersion. The slab is Mo24Si60, with its lowest 48 atoms held, in a cell of 1.24 nm² by 25 Å, with a dipole correction. Its k-mesh is 2×2 shifted for structures and 3×3 for energies, which are extrapolated from a Gaussian smearing of 0.2 eV. Each energy had a search for lower electronic states. rev-vdW-DF2's also tested for a magnet, and the other methods have spin only where it found one. In a bond or a structure the slab's atoms are marked (s) and the layer's (l), and z is from the slab's highest atom under the layer alone. Atoms count as bonded within 1.22 times the sum of their covalent radii plus 0.1 Å, and hollows of different stacking aren't told apart. Wavenumbers are with the slab held still, so by the reduced mass the stretch of a bond to one of its atoms is too low, by up to about half where that atom is much the lighter. The layer is held still too, so the stretch of a heavy atom's bond to one of its light atoms can be several times too low. The layer's copies are spectators, and whatever the equation names is added to them. Every structure has that same count, which stay whole on the slab but are arranged anew, and its energy is taken against the layer alone, as its own search arranged it, which needn't be the lowest way. What is added can squeeze the spectators into the rest of a small cell, which can cost more than on a wide face at this coverage. Only a metal atom that is added, bare or in a complex, may bond to spectators, and not if one of its ligands is their like. Any other bond to one counts as another species, and so as another step. Whether such a layer would form, or last at a process's temperature, isn't tested here.", "the_layer_alone_in_rev-vdW-DF2": {"copies_by_their_bonds": {"C to 2 Si": 5, "C to 1 Mo": 3, "C to 1 Mo and 1 Si": 2, "C to 2 Si; O to 1 Si": 1, "C to 1 Si": 1}, "it_rebuilds_the_face": "It moves atoms of the slab by up to about 1.7 Å."}, "known_errors": ["Against 9 binding energies of H, O and small molecules on Ru, Rh and Ir, derived from measurements, the mean absolute error was 0.33 eV (29% of the mean size) in rev-vdW-DF2, 0.49 (43%) in r²SCAN+rVV10, 0.33 (29%) in optB88-vdW and 0.29 (25%) in RPBE. In rev-vdW-DF2, all of them were too strong. RPBE's error is mostly that of NH₃ and two alkanes, which it binds too weakly or not at all. In rev-vdW-DF2, 7 differences between them of over 0.2 eV (0.61 on average) were 25% off, and 100% had the right sign. So rev-vdW-DF2 missed our pass mark (0.2 eV and 25%, with differences under 50% off and 85% right in sign). Trends between faces are barely tested. No measured case had a halogen, a precursor or a large ligand, or was on Mo or a compound.", "That check is of clean faces. Among spectators only two values were checked, water's binding among O on Ru and CO's barrier to burning among O on Rh (with 0.44 of a layer, against the measured 0.5), and the mean absolute error was 0.18 eV (20% of the mean size) in rev-vdW-DF2, 0.33 (37%) in r²SCAN+rVV10, 0.18 (21%) in optB88-vdW and 0.27 (30%) in RPBE. These are too few for a pass.", "A lower arrangement may exist. A fragment that is no step's reactant has seldom had such a start.", "Of 161 random states and tops on covered faces, a search twice as long from another seed found one lower by over 0.1 eV for 29 (18%), by 1.12 eV at most, and only a higher one for 25. It found one for 1 of the 2 that had none.", "In 14 random cases with no spin in the narrower cells, VASP's r²SCAN+rVV10 gave the saddles' heights over their two ends within 0.008 eV of this program's on average (1.0% of their mean size), and 0.04 eV at worst."], "search": "The learned potential PET-MAD relaxed 124 starts, and then 64 changes to the lowest. Some were set aside, as two spectators came within bonding distance (27 starts); it bonded to a spectator (19 starts); a spectator rose out of contact with the slab (15 starts); a spectator broke up (6 starts); one of the slab's atoms left its site (3 starts). Another learned potential relaxed the lowest again. DFT relaxed 5 of the proposed structures.", "reaction": "CH4(g) → C* + 2 H2(g)", "its_energy_eV": {"covered": {"optB88-vdW": 2.17, "RPBE": 2.7, "signs": "agree"}, "clean": {"rev-vdW-DF2": 2.27, "r²SCAN+rVV10": 2.5, "optB88-vdW": 2.21, "RPBE": 2.59}}, "rise_from_the_clean_face_eV": {"r²SCAN+rVV10": -0.29, "optB88-vdW": -0.04, "RPBE": 0.12, "signs": "differ, but only by RPBE's"}, "in_rev-vdW-DF2": {"bonded": "C to 3 Si", "bonded_on_the_clean_face": "C to 1 Mo and 2 Si", "bonds_to_the_slab_Å": {"C1–Si(s)": [1.8, 1.83, 1.86]}, "bader_charge_e": -2.44, "work_function_eV": {"the_layer_alone": 6.0, "with_it": 5.7}, "wavenumbers_cm-1": "339 676 824", "to_the_nearest_spectators_Å": ["C1–C(l) 2.67", "C1–C(l) 3.13", "C1–C(l) 3.26"], "structure_Å": "C1 0.00 0.00 0.13; Si(s) -1.01 -1.09 -0.89; Si(s) -1.02 1.41 -0.42; Si(s) 1.39 -1.10 -0.42; C(l) 1.58 -1.72 1.43; C(l) 3.06 0.62 0.35; C(l) 0.24 3.25 0.37"}, "doubts": ["Some of these results are doubtful; see the notes after them."], "notes_on_the_results": {"doubts": ["C*, with the layer, moves an atom of the slab by about 1.69 Å, so it doesn't simply lie on the face as that was cut.", "In rev-vdW-DF2 2 of 5 starts of C* didn't stay as they were. The lowest of those bonded to a spectator, or changed or pushed off one, 0.31 eV below the given state, which may be short-lived.", "C* on the clean face moves distant atoms of the slab by up to 0.43 Å, so its energy may include a change of the face itself."]}, "run_times": ["a search for a fragment's layers with the learned potential PET-MAD (128 atoms): 5,764 s on 16 vCPUs (AMD EPYC).", "anneals by molecular dynamics, and relaxations with a learned potential, and not DFT (108 atoms): 107 s on one shared H100.", "relaxations with a learned potential, and not DFT, 2 runs (108 to 109 atoms): 2 to 4 s each on one shared H100.", "rev-vdW-DF2 relaxation of a slab in our DFT code, 10 runs (108 to 109 atoms): 120 to 594 s each on 16 vCPUs (AMD EPYC, Intel Xeon).", "rev-vdW-DF2 single point on a slab in our DFT code, with a search for lower electronic states, 3 runs (108 to 109 atoms): 59 to 366 s each on 16 vCPUs (AMD EPYC, Intel Xeon).", "a search for a fragment's poses with the learned potential PET-MAD (85 atoms): 80 s on 16 vCPUs (Intel Xeon).", "a search for a fragment's poses among spectators with the learned potential PET-MAD (109 atoms): 1,126 s on 16 vCPUs (Intel Xeon).", "r²SCAN+rVV10 single point on a slab in our DFT code, with a search for lower electronic states, 2 runs (108 to 109 atoms): 178 to 187 s each on 16 vCPUs (AMD EPYC).", "optB88-vdW single point on a slab in our DFT code, with a search for lower electronic states, 2 runs (108 to 109 atoms): 57 to 171 s each on 16 vCPUs (AMD EPYC, Intel Xeon).", "RPBE single point on a slab in our DFT code, with a search for lower electronic states, 2 runs (108 to 109 atoms): 29 to 50 s each on 16 vCPUs (AMD EPYC).", "rev-vdW-DF2 force constants of an adsorbate by finite differences in our DFT code (109 atoms): 93 s on 16 vCPUs (AMD EPYC)."]}